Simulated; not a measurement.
{"molecule": "TiCl(OH)2", "what": "The cross section and rate for the ionisation of chlorodihydroxotitanium by electrons, with its polarisability, in the gas", "formula": "H2ClO2Ti", "ligands": {"OH": "hydroxo"}, "about": "Each species is calculated as one molecule in vacuum, in its lowest form found. Molecules are chosen to fill series, and some have never been made.", "series": ["The ions of MCl(OH)2, in the gas", "The ions of Ti(OH)2X, in the gas", "The ions of TiClX2, in the gas", "The ions of TiClₙ(OH)2, in the gas", "The ions of TiCl₃₋ₙ(OH)ₙ, in the gas", "The ions of TiCl(OH)ₙ, in the gas"], "method": {"structure": "The lowest form found of the neutral, a doublet, from starts that the learned potential OrbMol-v2 proposed. It was relaxed in ωB97X-D3(BJ), in PySCF.", "cross_section": "The binary-encounter-Bethe (BEB) model of Kim and Rudd (Phys. Rev. A 50, 3954), a formula with no fitted constant, on the binding and kinetic energies of Hartree–Fock orbitals from PySCF 2.15.1. Those are in def2-TZVP. The level with the largest share (59%) of the orbital that ωB97X-D3(BJ)'s ion lacks is moved to ωB97M-V's vertical ionisation energy, as is any that lies above that, and the others keep Hartree–Fock's energies, which are often too deep. The rates depend strongly on those levels, so they're rougher than the peak. It's the total over all the ions that a collision gives, but leaves out excitation followed by autoionisation. Orbitals of like energies are listed together. Atoms beyond Ne have that basis uncontracted, and SBKJC core potentials, after Huo and Kim (Chem. Phys. Lett. 319, 576). Ionisation from those cores is left out.", "on_G₀W₀'s_levels": "The same sum, on ωB97X-D3(BJ)'s orbitals in that basis, with their binding energies from PySCF's G₀W₀ (density-fitted, by analytic continuation), and with no level moved. Each estimates a band of the photoelectron spectrum, without spin–orbit coupling, though beyond about 20 eV a real band often breaks up into satellites. Levels that DFT puts deeper than 40 eV only keep DFT's energies, and are marked so. A level's make-up is Löwdin's, in the free atoms' orbitals. Each spin has levels of its own, which only roughly stand for the ion's multiplets.", "dipole_and_polarisability": "ωB97M-V without its VV10 term, in PySCF, with all electrons in x2c-TZVPPall and diffuse functions. The polarisability is the electronic part alone, from the dipole in small static fields."}, "checks_against_measurements": ["On 1 measured peak cross section of a transition metal's compound, BEB on Hartree–Fock's levels is off by 0.30 Å² (2.0%), but that is too few to judge. BEB on G₀W₀'s levels is off by 9.7%.", "The rates, and the cross sections away from the peak, aren't checked.", "On 23 measured first photoelectron bands of transition metals' compounds (mostly closed shells), G₀W₀ is off by a mean of 0.25 eV (2.6%) and at most 0.7 eV, which passes the limit of 5% that was set beforehand. Their deeper levels aren't checked.", "On 16 measured polarisabilities (of hydrides, halides, three metallocenes and OsO4), ωB97M-V is off by a mean of 0.31 Å³ (3.6%), which passes the limit of 6% that was set beforehand, as do its trends. It had no case like this one, so this counts as unchecked."], "doubts": ["Some of these results are doubtful; see the notes after them."], "vertical_ionisation_energy_eV": {"ωB97M-V": 8.41, "PBE0-D3(BJ)": 8.27, "r²SCAN-D4": 7.94, "B2GP-PLYP-D3(BJ)": 8.1, "CCSD(T)": 8.2}, "Hartree–Fock_orbitals_[binding_eV,kinetic_eV,electrons]": [[11.9, 62.6, 1, "moved to the ionisation energy"], [12.0, 25.1, 1], [12.0, 39.8, 1], [12.2, 22.4, 2], [13.2, 28.5, 1], [13.4, 48.5, 1], [13.9, 56.9, 5], [14.3, 56.5, 2], [14.5, 57.7, 1], [18.7, 59.0, 2], [19.2, 56.4, 2], [28.4, 15.7, 2], [35.3, 75.5, 4], [49.4, 66.5, 1], [51.0, 64.7, 2], [52.7, 65.6, 3], [80.8, 37.2, 1], [82.6, 37.3, 1], [559.2, 794.4, 4]], "BEB_cross_section_Å²": {"10 eV": 0.101, "12 eV": 0.227, "15 eV": 1.18, "20 eV": 3.33, "30 eV": 6.38, "50 eV": 9.03, "70 eV": 9.81, "100 eV": 9.82, "200 eV": 8.17, "500 eV": 4.99, "1000 eV": 3.08}, "its_peak": {"eV": 84, "Å²": 9.91}, "BEB_rate_coefficient_for_Maxwellian_electrons_m³_per_s": {"kT = 2 eV": {"value": 2.1e-16, "with_the_methods'_highest_and_lowest_ionisation_energies": [2.1e-16, 2.5e-16]}, "kT = 3 eV": {"value": 1.7e-15, "with_the_methods'_highest_and_lowest_ionisation_energies": [1.7e-15, 1.9e-15]}, "kT = 5 eV": {"value": 1.2e-14, "with_the_methods'_highest_and_lowest_ionisation_energies": [1.2e-14, 1.2e-14]}, "kT = 10 eV": {"value": 6.4e-14, "with_the_methods'_highest_and_lowest_ionisation_energies": [6.4e-14, 6.5e-14]}}, "on_G₀W₀'s_levels": {"G₀W₀_levels_[binding_eV,kinetic_eV,electrons,make-up]": [[8.4, 90.5, 1, "76% Ti 3d"], [11.3, 30.1, 2, "82% Cl 3p"], [11.5, 23.5, 2, "92% Cl 3p"], [12.2, 35.6, 2, "68% Cl 3p, 25% O 2p"], [12.4, 56.8, 4, "86% O 2p"], [12.7, 59.8, 2, "85% O 2p"], [12.9, 53.0, 2, "62% O 2p"], [17.1, 62.4, 2, "70% O 2p"], [17.6, 58.3, 2, "70% O 2p"], [23.8, 15.9, 2, "92% Cl 3s"], [30.6, 76.2, 4, "75% O 2s"], [44.0, 65.1, 2, "98% Ti 3p", "DFT's"], [45.1, 64.7, 4, "97% Ti 3p", "DFT's"], [70.0, 36.9, 2, "98% Ti 3s", "DFT's"], [523.0, 793.8, 4, "100% O 1s", "DFT's"]], "BEB_cross_section_Å²": {"10 eV": 0.0737, "12 eV": 0.291, "15 eV": 1.8, "20 eV": 4.29, "30 eV": 7.67, "50 eV": 10.5, "70 eV": 11.3, "100 eV": 11.2, "200 eV": 9.23, "500 eV": 5.6, "1000 eV": 3.44}, "its_peak": {"eV": 80, "Å²": 11.4}, "BEB_rate_coefficient_for_Maxwellian_electrons_m³_per_s": {"kT = 2 eV": 2.7e-16, "kT = 3 eV": 2.3e-15, "kT = 5 eV": 1.5e-14, "kT = 10 eV": 7.8e-14}, "agreement": "Its first level, at 8.43 eV, is within 1% of ωB97M-V's vertical ionisation energy. Its peak is 15% above that on Hartree–Fock's levels, and its rate at kT = 3 eV is 32% above theirs."}, "in_ωB97M-V": {"dipole_moment_D": 3.27, "mean_polarisability_Å³": 8.57}, "atoms_in_ωB97X-D3(BJ)_Å": "Ti 0.000 0.000 0.000; Cl -0.147 -2.169 0.539; O 0.950 0.485 -1.431; H 1.485 0.554 -2.218; O -0.839 1.213 1.011; H -1.160 2.048 1.345", "notes_on_the_results": {"doubts": ["CCSD(T) is unsure, since its triples move it by 0.66 eV for the vertical ionisation energy."]}, "run_times": ["ωB97X-D3(BJ) relaxations of a neutral species, with its vibrations, and its single points in four functionals and with spin–orbit coupling, and its ions at that structure, its Hartree–Fock orbitals and its dipole in small fields, in PySCF (6 atoms): 516 s on 4 vCPUs (AMD EPYC).", "ωB97X-D3(BJ) single points of a neutral and its cation, with the neutral's Hartree–Fock orbitals and G0W0 levels, in PySCF (6 atoms): 93 s on 4 vCPUs (Intel Xeon)."]}